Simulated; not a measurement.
{"formula": "MnCoRhGa", "space_group": "F-43m", "property": "plasma frequency and Fermi velocity", "method": {"name": "r²SCAN", "program": "The DFT code and BoltzTraP2 26.3.1", "known_error": "In our tests on 28 metals, its plasma frequencies missed the measured ones by 13% in the median and were mostly too high, most of all in the magnets Fe and FeSn, at 1.7 and 2.6 times the measured."}, "notes": ["BoltzTraP2 interpolated the bands from 299 irreducible k-points. The sums over the Fermi surface are at 300 K, without spin–orbit coupling, averaged over magnetic domains. The plasma frequency is Drude's, unscreened. All electrons are taken to have one mean free path λ, which isn't calculated. Correlations that make electrons heavier are left out.", "These are the figures of the magnetic order that is given, and can change much with that order.", "The remaining notes are on the crystal's structure and ground state.", "r²SCAN puts the magnetic metals Cr, Fe and Co too low in energy beside many of their compounds, so one that has been made can seem unstable, most of all where that element is among its competing phases.", "r²SCAN can give a metal moments that are too large, or that the real one lacks, and can choose the wrong order."], "caution": "The crystal's structure or ground state is in some doubt; see the notes after the results.", "values": {"plasma_frequency_eV": 3.48, "rms_fermi_velocity_1e5_m_per_s": 4.94, "resistivity_times_mean_free_path_1e-16_ohm_m2": 20.6}, "structure": {"cell": {"a": 5.902}, "sites": [["Mn", "4a", 0, 0, 0], ["Co", "4c", 0.25, 0.25, 0.25], ["Rh", "4d", 0.75, 0.75, 0.75], ["Ga", "4b", 0.5, 0.5, 0.5]], "relaxed_in": "r²SCAN", "starting_structure": "a calculated one from the Materials Cloud three-dimensional crystals database, as copied in the data set Massive Atomic Diversity"}, "ground_state": {"method": "r²SCAN", "program": "dft", "energy_above_hull_meV_per_atom": 33, "magnetic_order": "antiferromagnetic"}, "notes_on_the_results": {"notes": ["The remaining notes are on the crystal's structure and ground state.", "In its magnetic order, a distortion strains the crystal by up to 0.4% and shifts atoms by up to 0.04 Å, which is averaged out in the structure that is given."]}, "run_times": {"this_property": ["r²SCAN single point with band energies, 5 runs (16 atoms, 1,024 k-points, spin-polarised): from 2.6 min (bands at 49 k-points) to 4.6 min (bands at 320 k-points) on 16 vCPUs (AMD EPYC), summing to 17 min.", "BoltzTraP2, band interpolation and Boltzmann transport, 3 runs (16 atoms, 16 bands): from 4 s (49 irreducible k-points) to 7 s (299 irreducible k-points) on 4 vCPUs (AMD EPYC), summing to 15 s.", "Together these used 4.6 vCPU-hours."]}}